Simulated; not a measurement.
{"formula": "SrO2", "space_group": "I4/mmm", "property": "band gap", "method": {"name": "HSE06, without phonons or spin–orbit coupling, but for the values that name the coupling", "program": "dft"}, "notes": ["Coordinates of k are in the reciprocal axes of the conventional cell.", "The remaining notes are on the crystal's structure and ground state.", "A real form can lie above another if it is made at high pressure or temperature. DFT can also misrank two forms, as r²SCAN puts rutile above anatase, and hcp Co above bcc."], "values": {"band_gap_eV": 4.68, "gap_type": "direct", "valence_top_at": "zone-boundary point k = (0, 0, 1)", "conduction_bottom_at": "zone-boundary point k = (0, 0, 1)", "least_direct_gap_eV": 4.68, "band_gap_with_spin_orbit_eV": 4.67}, "structure": {"cell": {"a": 3.538, "c": 6.674}, "sites": [["Sr", "2a", 0, 0, 0], ["O", "4e", 0, 0, 0.3885]], "relaxed_in": "r²SCAN", "starting_structure": "a measured one from the Crystallography Open Database"}, "ground_state": {"method": "r²SCAN", "program": "dft", "energy_above_hull_meV_per_atom": 9, "band_gap_eV": 3.48, "magnetic_order": "none"}, "notes_on_the_results": {"notes": ["The gap with spin–orbit coupling is HSE06's, less the 0.01 eV that the coupling takes from the gap in r²SCAN on this structure.", "The remaining notes are on the crystal's structure and ground state.", "The crystal lies 9 meV per atom above another structure of this formula, one from OQMD in space group C2/c."], "on_the_method": {"known_error": "In our tests on crystals other than halides to which it gave 4 to 6 eV, HSE06 missed 14 measured band gaps by 0.4 eV on average, nearly always too narrow, and 28 edges of absorption by as much, either way."}}, "run_times": {"this_property": ["HSE06 single point with band energies (3 atoms, 128 k-points, bands at 1 k-point): 6 s on 16 vCPUs (Intel Xeon).", "r²SCAN+SOC single point with band energies (3 atoms, 200 k-points, with a search for the band edges): 12 s on 4 vCPUs (AMD EPYC).", "Together these used 2.4 vCPU-minutes.", "Of these, the runs added for a study of the band edges with spin–orbit coupling used 48 vCPU-seconds."]}}